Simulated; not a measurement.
{"formula": "BeSiN2", "space_group": "Pna2_1", "property": "spin–orbit splittings at the band edges", "method": {"name": "r²SCAN with spin–orbit coupling", "program": "dft", "known_error": "In our tests on 11 semiconductors with no atom heavier than tellurium, r²SCAN's split-off energies were typically 5% under the measured ones (in Carrier and Wei, arXiv:cond-mat/0403409), while its gaps are usually too narrow, and its spin splittings have had only one test against measurement (Sakano et al., arXiv:1205.3005)."}, "notes": ["The bands, and so the gap, were made self-consistent with spin–orbit coupling, with no atom moved.", "Coordinates of k are in the reciprocal axes of the conventional cell.", "The remaining notes are on the crystal's structure and ground state.", "The gap in r²SCAN is typically 20 to 30% too narrow, by our tests."], "values": {"r²SCAN_gap_without_the_coupling_eV": 5.8, "r²SCAN_gap_with_the_coupling_eV": 5.8, "valence_top_at": "near k = (0.02, 0, 0)", "conduction_bottom_at": "near k = (0, 0.34, 0)", "valence_spin_splitting_meV": 1, "valence_spin_splitting_coefficient_α_eV_Å": 0.05, "conduction_spin_splitting_meV": 1}, "structure": {"cell": {"a": 4.971, "b": 5.741, "c": 4.673}, "sites": [["Be", "4a", 0.083, 0.1252, 0], ["Si", "4a", 0.0851, 0.625, -0.0003], ["N", "4a", 0.0847, 0.1281, 0.3795], ["N", "4a", 0.079, 0.6221, 0.374]], "relaxed_in": "r²SCAN", "starting_structure": "a measured one from the Crystallography Open Database"}, "ground_state": {"method": "r²SCAN", "program": "dft", "energy_above_hull_meV_per_atom": 0, "magnetic_order": "none"}, "notes_on_the_results": {"notes": ["Without the coupling, the valence edge at Γ has three levels within 57 meV. With it, the second pair of levels there lies 25 meV lower than the first, and the third 61 meV lower. The closest fit to one threefold level has a split-off energy of 19 meV. That doesn't count as a value, since unrelated levels can fit so small an energy by chance.", "Without the coupling, the conduction edge isn't a threefold level that lies clear of the other bands, so it gets no split-off energy.", "Spins at the valence edge: the band's two branches lie 1.4 meV apart. The edge lies 0.020 Å⁻¹ from Γ, where time reversal makes them meet, and under 1 meV higher than the band there. Near Γ they part by 2αk, with a linear coefficient α of 0.05 eV Å across [0 0 1] and next to nothing along it. The spins circle round the point at right angles to k, in Rashba's pattern. Their component along any one axis makes up at most 68% of their squared length, with each direction of k weighted by its splitting squared. But the spin–orbit field that splits the branches keeps less to one axis than the spins do, since they follow it more fully along some axes than along others. The field's share, which is the largest α² over the sum of α² along α's three principal axes, is 65%, and counts as the overall share.", "Spins at the conduction edge: the band's two branches lie within 1 meV of each other. The edge lies 0.171 Å⁻¹ from the zone-boundary point k = (0, 0.5, 0), where time reversal makes them meet, and 182 meV lower than the band there. That is more than the splitting, so the edge has been moved by something else, and no Rashba coefficient describes it."]}, "run_times": {"this_property": ["r²SCAN+SOC single point with band energies (16 atoms, 72 k-points, with a search for the band edges): 47 s on 16 vCPUs (AMD EPYC)."]}}